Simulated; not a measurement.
{"formula": "Fe5RuIr6", "space_group": "Immm", "property": "Mössbauer parameters", "of": {"nucleus": "193Ir"}, "method": {"name": "r²SCAN", "program": "dft", "known_error": "These runs use the DFT code's usual PAW data, as the ground state did."}, "notes": ["The hyperfine field rests on the calculated magnetic order, leaves out its orbital and dipolar parts, which can be as large, and isn't given as a value. It has hardly been tested at this nucleus, and may be several times off.", "Spin–orbit coupling is left out, which can move the gradients at and beside Ir. In our tests it moved some heavy elements' by next to nothing, and Bi's in Bi₂Se₃ by over half.", "The gradients are those of the magnetic state, whose order, uneven filling of the orbitals or slight distortion can give a site a gradient or an asymmetry that the structure's symmetry forbids.", "The remaining notes are on the crystal's structure and ground state.", "r²SCAN puts the magnetic metals Cr, Fe and Co too low in energy beside many of their compounds, so one that has been made can seem unstable, most of all where that element is among its competing phases.", "The magnetic orders were compared without spin–orbit coupling, which is strong on Ru, and can change which is lowest.", "r²SCAN can give a metal moments that are too large, or that the real one lacks, and can choose the wrong order."], "caution": "The crystal's structure or ground state is in some doubt; see the notes after the results.", "structure": {"cell": {"a": 3.882, "b": 7.109, "c": 11.67}, "sites": [["Fe", "2a", 0, 0, 0], ["Fe", "4i", 0, 0, 0.3401], ["Fe", "4j", 0.5, 0, 0.1694], ["Ru", "2d", 0.5, 0, 0.5], ["Ir", "4h", 0, 0.2568, 0.5], ["Ir", "8l", 0, 0.2464, 0.1672]], "relaxed_in": "r²SCAN", "starting_structure": "a calculated one from the Alexandria database"}, "values": {"sites": {"Ir1": {"isomer_shift_mm_per_s": 0.66, "quadrupole_splitting_mm_per_s": 1.13, "Vzz_1e21_V_per_m2": 6.95, "asymmetry": 0.6, "Vzz_axis": "along b", "contact_hyperfine_field_T": null}, "Ir2": {"isomer_shift_mm_per_s": 0.59, "quadrupole_splitting_mm_per_s": 1.35, "Vzz_1e21_V_per_m2": 8.68, "asymmetry": 0.25, "Vzz_axis": "along b", "contact_hyperfine_field_T": null}}, "mean_isomer_shift_mm_per_s": 0.61}, "ground_state": {"method": "r²SCAN", "program": "dft", "energy_above_hull_meV_per_atom": 57, "magnetic_order": "ferrimagnetic", "kind_of_order_is_decided_in_this_method": false}, "notes_on_the_results": {"notes": ["The parameters are for atoms at rest. Velocities are for the γ ray of 73 keV. The splitting has the sign of eQVzz, for the ground level's tabulated quadrupole moment Q of +751 mb (Stone, IAEA, INDC(NDS)-0833, 2021). A site's number counts its element's sites in the structure's order.", "At Ir1 the calculation gives a contact hyperfine field of −13.5 T, counted as positive along the crystal's net spin moment.", "At Ir2 the calculation gives a contact hyperfine field of −4.2 T, counted as positive along the crystal's net spin moment.", "By Löwdin's projections in the DFT code, Ir1's d orbitals hold 8.02 electrons, and dxy + dx²−y² − (dxz + dyz)/2 − dz² is −0.06, with z along the axis of Vzz; Ir2's d orbitals hold 8.05 electrons, and dxy + dx²−y² − (dxz + dyz)/2 − dz² is −0.10, with z along the axis of Vzz. These counts move charge from anions to cations, so they compare only between sites with like neighbours, and to about 0.03 electron. A positive imbalance makes Vzz more positive, but uneven p orbitals, which aren't counted, often outweigh it.", "The isomer shift is against Ir metal, from the density at the nucleus by a straight line that is fitted to the measured shifts of 7 sites. So few sites make the known error itself unsure, and five of them are complex ions, which we calculated in salts of our own choice.", "The remaining notes are on the crystal's structure and ground state.", "The magnetic order is undecided, since the lowest states are too close to rank with confidence."]}, "run_times": {"this_property": ["r²SCAN single point with electric field gradients (12 atoms, 1,152 k-points, spin-polarised): 66 s on 16 vCPUs (Intel Xeon).", "r²SCAN single point with electric field gradients on a coarser k-mesh as a check (12 atoms, 540 k-points, spin-polarised): 3.2 min on 4 vCPUs (Intel Xeon).", "r²SCAN single point (12 atoms, 640 k-points, spin-polarised): 56 s on 16 vCPUs (Intel Xeon).", "Together these used 45 vCPU-minutes."]}}